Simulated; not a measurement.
{"formula": "PbO2", "space_group": "Pbcn", "property": "point defect", "of": {"defect": "Sn on Pb's site"}, "method": {"name": "HSE06 supercell at one k-point, with the atoms held where r²SCAN left them after a search in PBEsol, and corrected for its size", "program": "VASP 6.6.1, with our DFT code for the band gap and the permittivities, and pydefect 0.10.1 for the correction", "known_error": "This sort of defect wasn't checked systematically, but donors' levels deeper than 0.1 eV were 0.3 eV from measured ones on average, and anion vacancies' 0.5 eV; those tests had no host whose gap r²SCAN closes."}, "notes": ["Charges from +2 to −2 were calculated, in a supercell of 48 atoms whose images lie 9.5 Å apart. There, at one mean-value k-point, away from Γ, VASP relaxed 17 defect structures with PBEsol, and then, with r²SCAN, the best at each charge that the defect held. A relaxation stops, often at its first step in the second functional, once it is predicted to gain under 4 meV more in the first or 8 meV in the second, and that gain is counted. One that runs out of steps may have up to 50 meV left. The size correction (after Kumagai and Oba) uses a static permittivity of 18 to 23 by axis, from our DFT code's perturbation theory with r²SCAN. That functional gives this crystal next to no gap, so the permittivity is a rough one, from a coarse k-mesh that avoids the points of high symmetry, and with the response to a field in HSE06.", "VASP then ran HSE06 on one of the defect's structures and on the perfect cell, with the atoms held. Those are the states that were stable in r²SCAN or might become so, and the hybrid hasn't tested any other charge. The valence-band top is the perfect cell's highest level, moved by r²SCAN's step from its k-point to the true top, and the gap of 0.2 eV is HSE06's by our DFT code.", "An electron that might trap itself beside it wasn't sought. This Sn has no valence electron left to give once the defect's charge is 0, so at +2 the further holes are on the host's atoms. Only the nearest neighbours are listed, so longer bonds may be left out.", "The values leave out spin–orbit coupling."], "caution": "Some of these results are doubtful; see the notes after them.", "structure": {"cell": {"a": 5.044, "b": 5.949, "c": 5.479}, "sites": [["Pb", "4c", 0, 0.179, 0.25], ["O", "8d", 0.2325, 0.0958, 0.5722]], "relaxed_in": "r²SCAN", "starting_structure": "a measured one from the Crystallography Open Database"}, "values": {"host_band_gap_eV": 0.2, "stable_charges": null, "transition_levels": [{"charges": "+1/0", "above_valence_band_eV": null, "below_conduction_band_eV": null}]}, "ground_state": {"method": "r²SCAN", "program": "our DFT code", "energy_above_hull_meV_per_atom": 0, "magnetic_order": "none"}, "notes_on_the_results": {"notes": ["As the Fermi level rises through the gap, the defect's charge seems to go from +1 to 0. (+1/0) isn't settled: at a charge of +1, its electron might trap itself in so polar a crystal, and no distortion that would trap it was calculated. It isn't known whether the defect can turn negative.", "Counting from the valence-band top, the study from r²SCAN's energies, in the same gap, has (+1/0) not settled. Not all of that study's levels are settled.", "At a charge of +2, it has 6 O at 1.97 to 2.40 Å, where Pb had 6 O at 2.14 to 2.24 Å, and lies 0.3 Å off the site, and one O atom has moved 1.4 Å off its site, and two O have formed a bond of 1.50 Å.", "At a charge of +2, HSE06 leaves a force of 1.1 eV/Å, net of any in the perfect cell, on an atom, so that state might gain up to some tenths of an eV by relaxing.", "In r²SCAN the crystal's bands meet or nearly do, so its step to the valence-band top is rough.", "Another form of this crystal is 2 meV per atom lower, so this one may be unstable to a distortion that this supercell can't hold.", "The remaining notes are on the crystal's structure and ground state.", "The ground state's bands, in r²SCAN, touch or overlap only slightly, and that functional can close a real gap."]}, "run_times": {"this_property": ["Our DFT code, r²SCAN single point (12 atoms, 54 k-points): 4 s on 4 vCPUs (AMD EPYC 9R45).", "Our DFT code, HSE06 single point with band energies, 3 runs (12 atoms, 108 k-points, bands at 4 k-points): 75 to 94 s each on 16 vCPUs (AMD EPYC), summing to 4.3 min.", "Our DFT code, r²SCAN single point with band energies (12 atoms, 108 k-points, bands at 4 k-points): 5 s on 4 vCPUs (AMD EPYC 9R45).", "Our DFT code, r²SCAN DFPT permittivity and Born charges with their ground state, stopped by an error (12 atoms, 54 k-points): 2.1 min on 16 vCPUs (AMD EPYC).", "Our DFT code, HSE06 DFPT permittivity and Born charges with their ground state (12 atoms, 54 k-points): 6.7 min on 16 vCPUs (Intel Xeon 6975P-C).", "Our DFT code, r²SCAN DFPT Γ-point phonons with their ground state (12 atoms, 54 k-points): 12 min on 16 vCPUs (Intel Xeon).", "pydefect, finite-size charge corrections, 16 runs: 1 to 2 s each on 4 vCPUs (AMD EPYC), summing to 31 s.", "Its runs, timed or not, include those on the perfect crystal, and the semilocal search for the defect's structures."]}}